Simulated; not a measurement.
{"formula": "CaZn(TeO3)2", "space_group": "C2/c", "property": "relaxed structure and formation energy", "method": {"name": "r²SCAN+rVV10", "program": "our DFT code", "known_error": "On layered crystals in our tests, it missed measured formation enthalpies by 0.08 eV per atom and volumes by 1.9% on average. Its competing phases and elements may have used one too. Put on one zero, their energies agreed within 0.13 meV per atom in nine of ten, but about one magnetic run in fifty ended in another state."}, "notes": ["A learned potential took the relaxation's first steps, and DFT finished it. No distortion of lower symmetry was looked for, except any that an order of spins or orbitals brings, so the crystal may be unstable against one.", "The values with spin–orbit coupling rest on a further run, with no atom moved. All the others leave it out. In our tests on six compounds, our DFT code and VASP differed by 0.01 eV per atom on average in the coupling's effect on the formation energy.", "The hull is built from a list of measured and predicted phases of these elements, in the same method. Most of those were relaxed by a learned potential and then loosely by DFT, which in a few left the potential's cell as it was.", "A label such as O1 counts that element's sites, in the structure's order.", "Through its 6 O, Ca shares edges with 2 Zn, and corners with 6 Te. Through its 4 O, Zn shares edges with 2 Ca, and corners with 4 Te. Through its 3 O, Te shares corners with 3 Ca and 2 Zn.", "The formation energy is relative to fcc Ca, hcp Zn, trigonal Te and O₂ molecules.", "Our list of phases has no other structure of this formula, so none was compared.", "The gap in r²SCAN+rVV10 is typically 20 to 30% too narrow, by our tests."], "values": {"formation_energy_eV_per_atom": -1.712, "energy_above_hull_meV_per_atom": 77, "cohesive_energy_eV_per_atom": 4.31, "band_gap_eV": 3.5, "gap_is_direct": false, "least_direct_gap_eV": 3.64, "density_g_per_cm3": 4.5, "volume_Å3_per_atom": 16.85, "magnetic_order": "none", "formation_energy_with_spin_orbit_eV_per_atom": -1.701, "band_gap_with_spin_orbit_eV": 3.49, "least_direct_gap_with_spin_orbit_eV": 3.63, "dimensions_of_bonding": 2, "is_polar": false, "nearest_neighbours_Å": {"Te–O": 1.85, "Zn–O": 1.89, "Ca–O": 2.31}, "neighbours": {"Ca": "6 O (2 at 2.31, 2 at 2.36 and 2 at 2.40 Å)", "Zn": "4 O (2 at 1.89 and 2 at 1.99 Å) [ZnO₄, with angles of 93, 107, 111 and 139°]", "Te": "3 O (1 at 1.85, 1 at 1.87 and 1 at 1.89 Å) [TeO₃ trigonal pyramid]", "O1": "1 Zn at 1.89 Å, 1 Te at 1.89 Å (Zn–O–Te 136°) and 1 Ca at 2.40 Å", "O2": "1 Te at 1.87 Å, 1 Zn at 1.99 Å (Te–O–Zn 118°) and 1 Ca at 2.36 Å", "O3": "1 Te at 1.85 Å and 1 Ca at 2.31 Å"}, "shortest_distances_of_other_pairs_Å": {"Ca–Zn": 3.16}, "lowest_mixture_of_other_formulas": [{"formula": "Ca3Zn3Te2O12", "space_group": "Ia-3d", "share_of_atoms": 0.333, "formation_energy_eV_per_atom": -2.162, "structure_is_from": "the Materials Project"}, {"formula": "Ca2Te3O8", "space_group": "Cmcm", "share_of_atoms": 0.325, "formation_energy_eV_per_atom": -1.959, "structure_is_by_analogy": true}, {"formula": "Zn2Te3O8", "space_group": "C2/c", "share_of_atoms": 0.325, "formation_energy_eV_per_atom": -1.327, "structure_is_from": "the Materials Project"}, {"formula": "Te", "share_of_atoms": 0.017}], "energy_above_that_mixture_meV_per_atom": 77}, "structure": {"cell": {"a": 8.613, "b": 13.644, "c": 5.803, "beta": 98.61}, "sites": [["Ca", "4e", 0, 0.1579, 0.25], ["Zn", "4e", 0, 0.7512, 0.25], ["Te", "8f", 0.2032, 0.4076, 0.1658], ["O", "8f", 0.0831, 0.2975, 0.0477], ["O", "8f", 0.1528, 0.1621, 0.6237], ["O", "8f", 0.1817, 0.0714, 0.0746]], "relaxed_in": "r²SCAN+rVV10", "before_relaxation": {"source": "a calculated one from the Alexandria database", "space_group": "C2/c", "cell": {"a": 8.888, "b": 14.459, "c": 5.935, "beta": 100.1}, "sites": [["Ca", "4e", 0, 0.1686, 0.25], ["Zn", "4e", 0, 0.7474, 0.25], ["Te", "8f", 0.2136, 0.4023, 0.1536], ["O", "8f", 0.0775, 0.3024, 0.0486], ["O", "8f", 0.1471, 0.1665, 0.6314], ["O", "8f", 0.1839, 0.0854, 0.0934]]}}, "notes_on_the_results": {"notes": ["The strongest bonds, judged by their lengths, form layers, and the shortest contact between those is Te–O at 2.79 Å.", "No moments survive from a start with parallel spins.", "The band gap is indirect, from a point near k = (0.39, 0, −0.47) to a point near k = (0.27, 1, 0.14). The least direct gap lies at a point near k = (0.43, 0, −0.25). Here k is in the reciprocal axes of the conventional cell."]}, "run_times": {"relaxation_and_ground_state": ["The learned potential PET-MAD, first guess at the structure, which DFT may not use (20 atoms): 13 s on 4 vCPUs (Intel Xeon).", "Our DFT code, r²SCAN+rVV10 single point (20 atoms, 24 k-points, spin-polarised): 9 s on 16 vCPUs (AMD EPYC).", "Our DFT code, r²SCAN+rVV10 single point (20 atoms, 24 k-points): 12 s on 4 vCPUs (AMD EPYC).", "Our DFT code, r²SCAN+rVV10 relaxation, 2 runs (20 atoms): 15 s (24 k-points, 10 steps) and 17 s (135 k-points, 2 steps) on 16 vCPUs (AMD EPYC).", "Our DFT code, r²SCAN+rVV10 single point with band energies, 2 runs (20 atoms, 24 k-points): 16 s (bands at 47 k-points) and 24 s (bands at 92 k-points) on 16 vCPUs (AMD EPYC).", "Our DFT code, r²SCAN+rVV10+SOC single point with band energies (20 atoms, 24 k-points, bands at 13 k-points): 17 s on 16 vCPUs (AMD EPYC).", "Together these used 28 vCPU-minutes."]}}